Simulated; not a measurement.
{"formula": "ScMo4", "space_group": "I4/m", "property": "Bader charges", "method": {"name": "r²SCAN, with Bader's analysis of the density", "program": "our DFT code", "known_error": "In our tests on over 100 crystals, our DFT code's and VASP's mean charges of an element differed by 0.01 e in the median, and by about 0.3 e at most, in perchlorates, where our DFT code's match a calculation with all the electrons."}, "notes": ["A Bader charge is not an oxidation state: in a salt it's usually smaller, and in an alloy it also counts how the atoms share the space.", "Our own script averages the atoms' charges, and gives any maximum of the density on a bond between two like atoms of a non-metal or metalloid to those atoms.", "Electrons between the atoms, as in an electride, count as an atom's unless the density has a maximum there."], "values": {"mean_charges_e": {"Sc": 1.36, "Mo": -0.34}, "mean_basin_volumes_Å3": {"Sc": 10.3, "Mo": 18.0}}, "structure": {"cell": {"a": 7.187, "c": 3.181}, "sites": [["Sc", "2a", 0, 0, 0], ["Mo", "8h", 0.1884, 0.3933, 0]], "relaxed_in": "r²SCAN", "starting_structure": "a calculated one from the Alexandria database"}, "ground_state": {"method": "r²SCAN", "program": "our DFT code", "energy_above_hull_meV_per_atom": 54, "magnetic_order": "none"}, "run_times": {"this_property": ["Our DFT code, r²SCAN single point with Bader charges (5 atoms, 1,029 k-points): 23 s on 4 vCPUs (AMD EPYC)."]}}